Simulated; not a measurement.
{"material": "amorphous ZrO₂", "defect": "Mo in place of Zr", "method": "These results are calculated by density functional theory, in the hybrid HSE06 unless a key names another functional. The film is modelled by 6 periodic cells, with no surface, which were chosen from 12 for a low energy and a wide gap. First the learned potential PET-MAD-S 1.6 quenched them from the melt at about 70 K/ps, with springs to keep hot anions from pairing. r²SCAN then aged each by keeping whichever of over 100 local disturbances lowered it, and r²SCAN+rVV10 relaxed it to zero stress. Plain r²SCAN then relaxed its atoms once more. Each site is a random Zr atom of a cell. The film only relaxes about the defect, and isn't melted or annealed with it, so an impurity that was there during growth may be bonded otherwise. Our plane-wave PAW DFT code relaxed each charge at fixed volume and spin, first in r²SCAN (500 eV) from distorted starts and from the neighbouring charges' structures, and then in HSE06 (450 eV) from the best of those, at Γ. Spin–orbit coupling and zero-point motion are left out. Charged cells have Kumagai and Oba's correction, and vertical levels that of Gake et al., both in our own code, with the film's dielectric constants from perturbation theory in r²SCAN, at Γ in one to three of its cells.", "known_error": "In our tests, mostly on vacancies, H and main-group guests in oxides and nitrides, a site's thermodynamic level in HSE06 moved by 0.05 eV in VASP at the same structures (root mean square), by 0.2 in a cell four times as large, and by 0.2 with 60% more starts, which moved a mean of six sites by 0.1. Most hardly moved, and a few by 1 eV or more. Those starts moved HSE06's vertical levels by 0.4 eV, and formation energies in both HSE06 and r²SCAN by 0.2, apart from two sites in Si₃N₄. Where we compared them, HSE06's gaps of such cells lay from about 1.5 eV under measured ones (SiO₂ and AlN) to about 1 over (Nb₂O₅), so whether a level near an edge is in a real film's gap isn't settled.", "check_against_measurements": "In HSE06, eleven vertical levels in amorphous oxides were 0.9 eV from measured absorption, photoemission and detrapping energies (root mean square), which misses our bar of 0.6, though an absorption also has the attraction that these leave out. The error in a change was 1.2 eV, against 2.1 for predicting none. HSE06's thermodynamic levels in two silicate glasses failed against redox potentials in melts: under 80% of pairs were in order, and changes were worse than predicting none. A melt compensates each charge and these cells don't, and the errors follow the defect's charge, by about 1 eV for each unit.", "definitions": "A level is the Fermi level at which two relaxed charges are equal in energy, whatever barrier lies between them. A vertical level keeps the atoms of its first charge, and has no attraction between electron and hole. Each method's edges are its own highest filled and lowest empty levels of the same cell with nothing added. They can be tail states, and they and the film's own traps can lie on the miscoordinated atoms that a fast quench leaves. U is the level at which a charge gains an electron less that at which it loses one. It is given only at sites where every carrier is on or beside the defect, and the spin on the Mo changes in both steps with no bond between anions made or broken, so its mean needn't be the difference of the mean levels. A carrier counts as spread if under about half of it lies in a sphere of 15 atoms' volume. So small a cell can't hold a shallow, hydrogen-like state. A state with no unpaired electron is spin-restricted. Each method has its own state of each charge, which is the lowest that it found, except that one with a spread carrier has to be 0.7 eV lower to count, and one with a carrier trapped elsewhere 0.5 eV. Charges that weren't tried can be lower, as the film itself can trap further carriers. A bond is any contact within 0.45 Å of the covalent radii's sum that no third atom bridges at over 80°. Formation energies have the Fermi level at the method's own valence edge, and exchange atoms with bcc Mo and ω-Zr. They leave out what the glass itself gained, where undoing the defect shows a gain. If the Mo held all the change, its formal valence would be the charge plus 4. An atom's spin or share is that in its Voronoi cell.", "charges_tried": ["+2", "+1", "0", "−1"], "site": "6 of 6", "place_angstrom": [8.58, 4.17, 5.24], "bonds_of_the_Zr_that_was_there_in_r2scan": "O at 2.04, O at 2.05, O at 2.09, O at 2.12, O at 2.12, O at 2.37 Å", "the_host_cells_atoms_by_number_of_bonds_in_r2scan": {"O": {"2": 3, "3": 46, "4": 23}, "Zr": {"5": 1, "6": 15, "7": 19, "8": 1}}, "structure_before_relaxing_made_from_the_r2scan_host": {"lattice_angstrom": [[10.994, 0.081, 0.074], [0.081, 10.905, 0.126], [0.074, 0.126, 11.398]], "positions_angstrom": {"O1": [4.86, 6.27, 2.72], "O2": [1.33, 9.78, 9.16], "O3": [1.56, 4.63, 2.19], "O4": [8.63, 9.08, 5.44], "O5": [1.15, 8.59, 0.86], "O6": [3.17, 3.55, 7.18], "O7": [1.29, 1.63, 1.76], "O8": [3.25, 0.79, 4.55], "O9": [8.78, 1.88, 11.35], "O10": [1.94, 6.89, 8.3], "O11": [4.23, 0.2, 7.14], "O12": [4.74, 4.0, 4.58], "O13": [1.36, 8.25, 5.72], "O14": [10.68, 7.02, 3.38], "O15": [9.12, 9.49, 0.29], "O16": [6.85, 5.17, 5.95], "O17": [9.93, 2.84, 2.06], "O18": [4.96, 5.86, 8.53], "O19": [7.55, 9.6, 9.31], "O20": [2.74, 5.62, 5.71], "O21": [7.05, 10.8, 6.62], "O22": [7.15, 7.21, 10.56], "O23": [6.08, 8.7, 4.34], "O24": [2.41, 1.27, 8.63], "O25": [8.53, 10.79, 3.04], "O26": [8.61, 3.41, 7.22], "O27": [5.68, 0.13, 3.44], "O28": [7.58, 5.42, 1.07], "O29": [0.25, 1.06, 4.26], "O30": [7.29, 3.99, 10.38], "O31": [9.87, 10.48, 9.27], "O32": [3.7, 9.11, 5.3], "O33": [3.99, 8.4, 8.26], "O34": [10.1, 6.32, 1.08], "O35": [4.88, 6.81, 5.82], "O36": [9.74, 4.17, 11.08], "O37": [2.22, 6.03, 0.09], "O38": [5.79, 3.35, 7.77], "O39": [5.4, 1.76, 5.48], "O40": [8.26, 4.4, 3.23], "O41": [3.13, 10.69, 11.05], "O42": [10.56, 3.95, 4.82], "O43": [4.65, 7.76, 10.76], "O44": [3.84, 3.52, 2.21], "O45": [0.65, 4.57, 8.17], "O46": [1.56, 3.14, 10.99], "O47": [7.77, 1.54, 8.84], "O48": [0.28, 0.12, 0.01], "O49": [0.97, 2.34, 6.91], "O50": [8.19, 2.13, 5.07], "O51": [9.76, 0.25, 6.69], "O52": [10.43, 7.45, 10.1], "O53": [6.68, 10.76, 0.66], "O54": [9.17, 5.47, 8.89], "O55": [4.88, 5.27, 11.4], "O56": [10.93, 6.08, 6.26], "O57": [7.51, 7.74, 2.2], "O58": [3.2, 4.48, 9.71], "O59": [2.13, 3.36, 4.54], "O60": [9.99, 8.19, 7.39], "O61": [2.49, 6.91, 3.2], "O62": [8.65, 6.5, 4.8], "O63": [4.62, 2.54, 10.69], "O64": [10.85, 9.64, 4.29], "O65": [10.77, 2.22, 9.39], "O66": [2.59, 9.57, 2.97], "O67": [6.43, 2.47, 2.07], "O68": [5.2, 10.3, 9.78], "O69": [3.85, 0.82, 1.68], "O70": [1.78, 10.8, 6.7], "O71": [5.13, 8.7, 1.71], "O72": [6.96, 8.06, 7.41], "Zr73": [1.81, 3.17, 8.94], "Zr74": [4.86, 4.76, 6.45], "Zr75": [8.81, 6.31, 2.68], "Zr76": [0.59, 2.77, 3.28], "Zr77": [10.78, 2.15, 0.3], "Zr78": [8.27, 11.0, 10.63], "Zr79": [2.06, 10.68, 1.35], "Zr80": [8.59, 9.63, 7.56], "Zr81": [4.85, 0.69, 11.36], "Zr82": [5.99, 8.37, 9.26], "Zr83": [1.09, 4.3, 6.12], "Zr84": [8.92, 3.3, 9.26], "Zr85": [1.01, 6.73, 1.73], "Zr86": [5.31, 10.55, 5.5], "Zr87": [2.97, 1.64, 6.38], "Zr88": [1.74, 10.13, 4.79], "Zr89": [10.83, 6.56, 8.28], "Zr90": [9.38, 0.24, 4.6], "Zr91": [4.16, 8.17, 3.35], "Zr92": [4.9, 2.08, 3.3], "Zr93": [6.91, 7.29, 5.61], "Zr94": [7.09, 1.93, 6.89], "Zr95": [8.93, 6.11, 10.81], "Zr96": [6.99, 9.75, 2.47], "Zr97": [0.28, 0.51, 7.99], "Zr98": [10.95, 9.33, 10.79], "Zr99": [10.35, 7.87, 5.25], "Zr100": [8.01, 3.36, 1.32], "Zr101": [3.33, 10.3, 8.94], "Zr102": [2.94, 4.11, 0.49], "Zr103": [3.01, 7.53, 6.56], "Zr104": [3.26, 4.99, 3.58], "Zr105": [5.44, 4.09, 9.67], "Zr106": [3.37, 6.56, 9.74], "Zr107": [5.81, 6.78, 0.9], "Mo108": [8.58, 4.17, 5.24]}}, "gap_in_hse06_ev": 5.24, "gap_in_r2scan_ev": 4.07, "levels": [{"charges": "+2/+1", "above_valence_edge_in_hse06_ev": 2.24, "below_conduction_edge_in_hse06_ev": 3.0, "above_valence_edge_in_r2scan_ev": 1.65}, {"charges": "+1/0", "above_valence_edge_in_hse06_ev": 2.9, "below_conduction_edge_in_hse06_ev": 2.34, "above_valence_edge_in_r2scan_ev": 2.25}, {"charges": "0/−1", "above_valence_edge_in_hse06_ev": 3.42, "below_conduction_edge_in_hse06_ev": 1.82, "above_valence_edge_in_r2scan_ev": 2.78}], "vertical_levels": [{"from_charge": "+2", "to_charge": "+1", "above_valence_edge_in_hse06_ev": 3.29, "below_conduction_edge_in_hse06_ev": 1.95}, {"from_charge": "+1", "to_charge": "+2", "above_valence_edge_in_hse06_ev": 1.17, "below_conduction_edge_in_hse06_ev": 4.07}, {"from_charge": "+1", "to_charge": "0", "above_valence_edge_in_hse06_ev": 4.01, "below_conduction_edge_in_hse06_ev": 1.23}, {"from_charge": "0", "to_charge": "+1", "above_valence_edge_in_hse06_ev": 1.62, "below_conduction_edge_in_hse06_ev": 3.62}, {"from_charge": "0", "to_charge": "−1", "above_valence_edge_in_hse06_ev": 4.47, "below_conduction_edge_in_hse06_ev": 0.77}, {"from_charge": "−1", "to_charge": "0", "above_valence_edge_in_hse06_ev": 2.37, "below_conduction_edge_in_hse06_ev": 2.87}], "u_by_charge_in_hse06_ev": {"+1": 0.66, "0": 0.51}, "states_in_hse06": [{"charge": "+2", "unpaired_electrons": 0, "lowest_of_the_charges_tried_at_fermi_levels": "below 2.24 eV", "formation_energy_in_r2scan_ev": 1.49, "correction_included_in_hse06_ev": 0.29, "bonds_of_the_added_Mo": "O at 1.76, O at 1.81, O at 1.85, O at 1.87, O at 2.06, O at 2.50 Å", "unpaired_electrons_tried_in_either_method": [0], "starts": {"HSE06": 1, "r²SCAN": 7}, "largest_force_ev_per_angstrom": 0.011, "relaxed_positions_of_atoms_that_moved_over_0.15_angstrom": {"O16": [6.96, 5.0, 5.83], "O17": [9.84, 2.96, 2.03], "O35": [4.98, 6.72, 5.88], "O40": [8.16, 4.39, 3.4], "O42": [10.25, 3.94, 5.0], "O50": [7.94, 2.35, 4.98], "O59": [1.9, 3.51, 4.46], "O63": [4.74, 2.41, 10.58], "Zr76": [0.43, 2.74, 3.28], "Zr90": [9.45, 0.0, 4.58], "Mo108": [8.42, 4.04, 5.16]}}, {"charge": "+1", "unpaired_electrons": 1, "carriers": "on or beside the defect", "lowest_of_the_charges_tried_at_fermi_levels": "above 2.24 eV and below 2.90 eV", "formation_energy_in_r2scan_ev": 3.14, "correction_included_in_hse06_ev": 0.07, "bonds_of_the_added_Mo": "O at 1.86, O at 1.87, O at 1.90, O at 1.93, O at 2.10, O at 2.51 Å", "atoms_with_most_spin": [{"atom": "Mo108", "spin": 0.79}], "unpaired_electrons_tried_in_either_method": [1], "starts": {"HSE06": 1, "r²SCAN": 7}, "largest_force_ev_per_angstrom": 0.037, "relaxed_positions_of_atoms_that_moved_over_0.15_angstrom": {"O16": [6.95, 4.98, 5.77], "O42": [10.35, 3.94, 4.94], "O59": [1.96, 3.47, 4.48], "O63": [4.75, 2.42, 10.57], "Zr90": [9.41, 0.09, 4.61], "Mo108": [8.46, 4.05, 5.18]}}, {"charge": "0", "unpaired_electrons": 2, "carriers": "on or beside the defect", "lowest_of_the_charges_tried_at_fermi_levels": "above 2.90 eV and below 3.42 eV", "formation_energy_in_r2scan_ev": 5.38, "bonds_of_the_added_Mo": "O at 1.93, O at 1.98, O at 2.02, O at 2.08, O at 2.10, O at 2.27 Å", "atoms_with_most_spin": [{"atom": "Mo108", "spin": 1.56}], "unpaired_electrons_tried_in_either_method": [0, 2], "starts": {"HSE06": 1, "r²SCAN": 10}, "largest_force_ev_per_angstrom": 0.043, "relaxed_positions_of_atoms_that_moved_over_0.15_angstrom": {"O63": [4.78, 2.4, 10.56]}}, {"charge": "−1", "unpaired_electrons": 3, "carriers": "on or beside the defect", "lowest_of_the_charges_tried_at_fermi_levels": "above 3.42 eV", "formation_energy_in_r2scan_ev": 8.16, "correction_included_in_hse06_ev": 0.1, "bonds_of_the_added_Mo": "O at 2.06, O at 2.07, O at 2.12, O at 2.12, O at 2.13, O at 2.36 Å", "atoms_with_most_spin": [{"atom": "Mo108", "spin": 2.36}], "other_minima": [{"uncorrected_energy_over_this_in_hse06_ev": 0.55, "unpaired_electrons": 1}], "unpaired_electrons_tried_in_either_method": [1, 3], "starts": {"HSE06": 2, "r²SCAN": 10}, "largest_force_ev_per_angstrom": 0.035, "relaxed_positions_of_atoms_that_moved_over_0.15_angstrom": {"O39": [5.53, 1.75, 5.39], "O50": [8.39, 2.07, 5.13], "O63": [4.73, 2.44, 10.59]}}]}